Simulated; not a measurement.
{"formula": "SrCa2", "space_group": "Pmmn", "property": "Bader charges", "method": {"name": "r²SCAN, with Bader's analysis of the density", "program": "our DFT code", "known_error": "In our tests on over 100 crystals, our DFT code's and VASP's mean charges of an element differed by 0.01 e in the median, and by about 0.3 e at most, in perchlorates, where our DFT code's match a calculation with all the electrons."}, "notes": ["Sites are numbered by element in the order of the structure's list, and are given only where an element's atoms differ by 0.05 e or more.", "A Bader charge is not an oxidation state: in a salt it's usually smaller, and in an alloy it also counts how the atoms share the space.", "Our own script averages the atoms' charges, and gives any maximum of the density on a bond between two like atoms of a non-metal or metalloid to those atoms.", "Electrons between the atoms, as in an electride, count as an atom's unless the density has a maximum there."], "caution": "The crystal's structure or ground state is in some doubt; see the notes after the results.", "values": {"mean_charges_e": {"Sr": 0.6, "Ca": -0.26}, "charges_of_unlike_sites_e": {"Ca1": 0.35, "Ca2": -0.86}, "mean_basin_volumes_Å3": {"Sr": 41.3, "Ca": 50.0}, "electrons_outside_the_atoms_per_formula_unit": 0.08}, "structure": {"origin_choice": 2, "cell": {"a": 4.404, "b": 4.633, "c": 14}, "sites": [["Sr", "2a", 0.25, 0.25, 0.0992], ["Ca", "2a", 0.25, 0.25, 0.4246], ["Ca", "2a", 0.25, 0.25, 0.7258]], "relaxed_in": "r²SCAN", "starting_structure": "a calculated one from the Alexandria database"}, "ground_state": {"method": "r²SCAN", "program": "our DFT code", "energy_above_hull_meV_per_atom": 25, "magnetic_order": "none", "kind_of_order_is_decided_in_this_method": false}, "notes_on_the_results": {"notes": ["The density has maxima away from the nuclei, whose 0.08 electrons per formula unit belong to no atom.", "The remaining notes are on the crystal's structure and ground state.", "The crystal's relaxation moved far from the starting structure.", "Another structure of this formula, one built by analogy in space group P-62m, lies 25 meV per atom below the crystal.", "A rougher run with a net moment of 1 μB held in the primitive cell lay 12.2 meV per atom lower, so a state with moments probably lies lower."]}, "run_times": {"this_property": ["Our DFT code, r²SCAN single point with Bader charges (6 atoms, 324 k-points): 36 s on 4 vCPUs (Intel Xeon)."]}}